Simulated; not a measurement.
{"formula": "NbBr5", "space_group": "P-1", "property": "relaxed structure and ground state", "method": {"name": "B3LYP", "program": "dft", "in_general": "The crystal is relaxed with density functional theory in a plane-wave PAW code, using B3LYP, a hybrid functional that was fitted to molecules, with a fifth of exact exchange, with spin. DFT starts from a learned potential's guess (PET-MAD or PET-OMat) where that lies near the starting structure, and from the starting structure too where the guess goes far. A few collinear magnetic orders are tried wherever a moment survives, and the relaxation keeps the starting symmetry unless such an order lowers it. All this is at 0 K, for perfectly ordered crystals, without zero-point energy, spin–orbit coupling, a Hubbard U or long-range dispersion forces. Here r²SCAN relaxes each crystal first and searches its magnetic orders. B3LYP then relaxes it again on a coarser k-mesh, and its energy is corrected to the usual mesh by the change that r²SCAN shows between the two. In HSE06, where we tested it, that leaves an error of about 2 meV per atom in an insulator, and up to 20 in a metal. Where both functionals give a crystal no moments and a gap of over 0.15 eV, and r²SCAN shows that the coarser mesh displaces its structure, that is corrected in the same way."}, "caution": "Some of these results are doubtful; see the notes after them.", "structure": {"cell": {"a": 11.124, "b": 11.681, "c": 14.066, "alpha": 113.88, "beta": 89.3, "gamma": 116.68}, "sites": [["Nb", "2i", 0.0704, 0.1496, 0.1669], ["Br", "2i", 0.0388, 0.875, 0.6859], ["Br", "2i", 0.0662, 0.751, 0.8753], ["Br", "2i", 0.1432, 0.1166, 0.9722], ["Br", "2i", 0.1917, 0.0177, 0.1731], ["Br", "2i", 0.2775, 0.3825, 0.2528]], "relaxed_in": "B3LYP", "starting_structure": "a measured one from the Crystallography Open Database", "before_relaxation": {"space_group": "P-1", "cell": {"a": 6.461, "b": 7.031, "c": 9.584, "alpha": 108.84, "beta": 90.89, "gamma": 116.16}, "sites": [["Nb", "2i", 0.1066, 0.2225, 0.2237], ["Br", "2i", 0.0778, 0.815, 0.5637], ["Br", "2i", 0.1233, 0.6183, 0.8526], ["Br", "2i", 0.2479, 0.1873, 0.9552], ["Br", "2i", 0.3074, 0.0057, 0.2482], ["Br", "2i", 0.4542, 0.5844, 0.3336]]}}, "values": {"volume_Å3_per_atom": 121.74, "density_g_per_cm3": 1.12, "formation_energy_eV_per_atom": -1.059, "band_gap_eV": 3.07, "least_direct_gap_eV": 3.07, "magnetic_order": "none"}, "measured": ["The calculation began from the structure of COD 8102968 (Tragl and Meyer, Zeitschrift für Kristallographie - New Crystal Structures 222, 161, 2007)."], "notes_on_the_results": {"notes": ["Relaxed NbBr₅: space group P-1, 12 atoms in the primitive cell, 121.74 Å³ per atom, 1.12 g/cm³", "Neighbours: Nb has 6 Br at 2.44 to 2.77 Å [NbBr₆ octahedron, uneven bonds, angles 78 to 104°]. Br1 has 1 Nb at 2.44 Å. Br2 has 1 Nb at 2.48 Å. Br3 has 2 Nb at 2.77 Å (102° apart). Br4 has 1 Nb at 2.49 Å. Br5 has 1 Nb at 2.44 Å.", "The strongest bonds, judged by their lengths, form separate Nb₂Br₁₀ groups, and the shortest contact between those is Br–Br at 7.17 Å.", "Formation energy: −1.059 eV per atom, from bcc Nb (space group Im-3m) and solid Br₂ (space group Cmce).", "Magnetism: no moments.", "r²SCAN had relaxed the crystal to 33.42 Å³ per atom.", "Band gap (B3LYP): 3.07 eV, direct, at the zone-boundary point k = (0, 0.5, 0). The valence bands are as high at the zone-boundary point k = (0.5, −0.5, 0.5), to within 0.01 eV. On this structure r²SCAN's gap is 1.98 eV, and direct. Here k is in the reciprocal axes of the conventional cell."], "on_the_method": {"caveats": ["Its layers, chains or molecules are all but unbound in this functional, so its volume probably depends on where the relaxation stopped."]}}, "run_times": {"this_calculation": ["r²SCAN single point, 2 runs (12 atoms): 9 s (4 k-points) and 15 s (24 k-points, spin-polarised) on 4 vCPUs (AMD EPYC).", "r²SCAN single point (12 atoms, 32 k-points): 10 s on 16 vCPUs (AMD EPYC).", "r²SCAN relaxation, 2 runs (12 atoms): 9 s (120 k-points, 2 steps) and 10 s (24 k-points, 7 steps) on 16 vCPUs (Intel Xeon).", "B3LYP relaxation, 2 runs (12 atoms): 22 s (4 k-points, 2 steps) and 4.6 min (18 k-points, 21 steps) on 16 vCPUs (AMD EPYC).", "r²SCAN single point with band energies, 2 runs (12 atoms, 8 k-points): 15 s (bands at 52 k-points) and 20 s (bands at 37 k-points) on 16 vCPUs.", "B3LYP single point with band energies (12 atoms, 4 k-points, bands at 2 k-points): 32 s on 32 vCPUs (Intel Xeon).", "Together these used 1.9 vCPU-hours."]}}